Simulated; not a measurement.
{"formula": "UMnAl2", "space_group": "Cmcm", "property": "optical response and colour of a metal", "method": {"name": "r²SCAN", "program": "dft", "known_error": "In our tests on 21 metals, its reflectance near 633 nm missed the measured one by 4 percentage points in the median, but by 19 to 28 in copper, TiN and AuAl₂, and in an earlier test by 38 in VN."}, "notes": ["The spectrum is that of independent particles, without local fields or spin–orbit coupling. The free electrons' damping isn't calculated, but taken as 0.1 eV. The transitions between bands are smeared by 0.1 eV, and their lifetimes, which would smooth peaks and dips, are left out.", "A reflectance is a flat surface's at normal incidence, and the colour is that of its mirror reflection in daylight. They and ε are means over polarisations. The film is free-standing and has that mean ε, and the sunlight is AM1.5G. The sphere is far smaller than the wavelength, and a value for a range is a mean over photon energy.", "These are the figures of the magnetic order that is given, and can change much with that order. The plasma energy and colour can be far off if the moments are false. Correlation, which makes the electrons of a narrow f band heavier, is left out, so the real plasma energies are probably lower. r²SCAN misplaces the f levels of uranium, so the transitions from or to them are unreliable.", "The lowest plasmon is taken as the first energy at which ε₁ rises through zero with an ε₂ under 2, or under 5 if that zero is sharp. The strongest peak of energy loss can lie far higher. Over 8 eV ε₁ often grazes zero, so the plasmon can be many eV wide, and another zero could have counted. Its energy hasn't been tested against measurement.", "The remaining notes are on the crystal's structure and ground state.", "A partly filled 5f shell has several states in r²SCAN, and a calculation can end in one that is up to 0.1 eV per atom above the lowest, with another gap and another ranking of the magnetic orders. In our tests, r²SCAN's volumes for metals with moments on uranium ran from 4% too small to 7% too large.", "DFT can miss strong correlation in the 5f bands of uranium, so the real states at the Fermi level may be quite different.", "r²SCAN can give a metal moments that are too large, or that the real one lacks, and can choose the wrong order."], "caution": "The crystal's structure or ground state is in some doubt; see the notes after the results.", "structure": {"cell": {"a": 4.364, "b": 8.994, "c": 7.011}, "sites": [["U", "4c", 0, 0.0533, 0.25], ["Mn", "4c", 0, 0.8293, 0.25], ["Al", "8f", 0, 0.3488, 0.0505]], "relaxed_in": "r²SCAN", "starting_structure": "a calculated one from the Open Quantum Materials Database"}, "values": {"unscreened_plasma_energy_of_free_electrons_eV": 2.52, "least_unscreened_plasma_energy_over_polarisations_eV": 2.08, "polarisation_of_plasmon_and_onset": "along a", "lowest_plasmon_eV": 15.54, "interband_onset_eV": null, "reflectance_percent": {"450 nm": 48, "550 nm": 52, "633 nm": 52, "650 nm": 52}, "permittivity_at_633_nm": {"ε1": 9.1, "ε2": 24}, "interband_ε2": {"0.5 eV": 39, "0.75 eV": 28, "1 eV": 21, "1.25 eV": 23, "1.5 eV": 23, "2 eV": 24, "3 eV": 17, "5 eV": 9.7}, "colour_CIELAB": {"L*": 77, "a*": -1, "b*": 4, "C*": 4}, "sunlight_absorbed_by_an_opaque_piece_percent": 48, "daylight_through_a_10_nm_film_percent": 20, "width_of_hyperbolic_range_eV": 0.0, "absorption_of_a_small_sphere_in_water_um2_per_um3": {"400 to 700 nm": 12, "700 to 1350 nm": 4.3}, "mean_interband_ε2_from_800_to_2500_nm": 26}, "ground_state": {"method": "r²SCAN", "program": "dft", "energy_above_hull_meV_per_atom": 0, "magnetic_order": "ferrimagnetic"}, "notes_on_the_results": {"notes": ["The free electrons' plasma energy is 2.52 eV (2.8 along a, 2.1 along b and 2.6 along c). The plasmon is given for light polarised along a, where the crystal conducts best. That polarisation's ε₁ first rises through zero at 0.64 eV, but with an ε₂ of 36 that is too damped to count as a plasmon. The lowest zero that is sharp, or has little loss, is the plasmon at 15.54 eV.", "For light polarised along a, the ε₂ of the transitions between bands is already over 1 at 0.3 eV, the lowest energy that is looked at, so no onset is given. A clear window, in which it stays under 1 just above the plasmon, is looked for only where the plasmon lies under 5 eV.", "At 633 nm, depending on the polarisation, it reflects 52% along a, 54% along b and 49% along c, a contrast of 5 points.", "The absorption of a small sphere of it in water has no strong, clear peak between 0.5 and 5 eV, but rises to 53 μm² per μm³ by 5 eV. The sphere's plasmon needs ε₁ near −3.5 and a small ε₂.", "From 4.98 eV to 6.03 eV, ε₁ is negative for one polarisation and positive for another, and that is the widest of several such stretches. But to count as hyperbolic it has to be larger in size than ε₂ in both, and no such range is 0.05 eV wide. Within that stretch it comes nearest at 5.32 eV, where ε is 1.4 + 8.0i along a, −5.8 + 12i along b and −0.53 + 7.7i along c.", "The remaining notes are on the crystal's structure and ground state.", "The ground state's moments on uranium are the spins alone, without the orbital moments that spin–orbit coupling brings. The real moments on uranium, and their order, may be quite different, and in many such metals they vanish."]}, "run_times": {"this_property": ["r²SCAN single point with independent-particle optics (8 atoms, 847 k-points, 76 empty bands, k·p interpolation between the k-points, spin-polarised): 15 min on 16 vCPUs (Intel Xeon)."]}}